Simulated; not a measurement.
{"formula": "Hf2NbC3", "space_group": "P-3m1", "property": "optical response and colour of a metal", "method": {"name": "r²SCAN", "program": "dft", "known_error": "In our tests on 21 metals, its reflectance near 633 nm missed the measured one by 4 percentage points in the median, but by 19 to 28 in copper, TiN and AuAl₂, and in an earlier test by 38 in VN."}, "notes": ["The spectrum is that of independent particles, without local fields or spin–orbit coupling. The free electrons' damping isn't calculated, but taken as 0.1 eV. The transitions between bands are smeared by 0.1 eV, and their lifetimes, which would smooth peaks and dips, are left out.", "A reflectance is a flat surface's at normal incidence, and the colour is that of its mirror reflection in daylight. They and ε are means over polarisations. The film is free-standing and has that mean ε, and the sunlight is AM1.5G. The sphere is far smaller than the wavelength, and a value for a range is a mean over photon energy. The dip is the lowest clear local minimum from 390 to 750 nm, and its place is only rough.", "The lowest plasmon is taken as the first energy at which ε₁ rises through zero with an ε₂ under 2, or under 5 if that zero is sharp. The strongest peak of energy loss can lie far higher. Over 8 eV ε₁ often grazes zero, so the plasmon can be many eV wide, and another zero could have counted. Its energy hasn't been tested against measurement."], "values": {"unscreened_plasma_energy_of_free_electrons_eV": 4.79, "least_unscreened_plasma_energy_over_polarisations_eV": 4.66, "polarisation_of_plasmon_and_onset": "none, as they are those of the mean ε", "lowest_plasmon_eV": 21.93, "interband_onset_eV": null, "reflectance_percent": {"450 nm": 39, "550 nm": 37, "633 nm": 31, "650 nm": 31}, "permittivity_at_633_nm": {"ε1": 6.5, "ε2": 7.6}, "dip_in_reflectance": {"wavelength_nm": 660, "reflectance_percent": 31}, "interband_ε2": {"0.5 eV": 58, "0.75 eV": 28, "1 eV": 14, "1.25 eV": 9.9, "1.5 eV": 8.3, "2 eV": 7.6, "3 eV": 12, "5 eV": 13}, "colour_CIELAB": {"L*": 67, "a*": -4, "b*": -4, "C*": 5}, "sunlight_absorbed_by_an_opaque_piece_percent": 52, "daylight_through_a_10_nm_film_percent": 40, "width_of_hyperbolic_range_eV": 0.0, "absorption_of_a_small_sphere_in_water_um2_per_um3": {"400 to 700 nm": 12, "700 to 1350 nm": 11}, "mean_interband_ε2_from_800_to_2500_nm": 21}, "structure": {"cell": {"a": 3.24, "c": 7.945}, "sites": [["Hf", "2d", "1/3", "2/3", 0.3312], ["Nb", "1a", 0, 0, 0], ["C", "1b", 0, 0, 0.5], ["C", "2d", "1/3", "2/3", 0.8394]], "relaxed_in": "r²SCAN", "starting_structure": "a calculated one from the Open Quantum Materials Database"}, "ground_state": {"method": "r²SCAN", "program": "dft", "energy_above_hull_meV_per_atom": 0, "magnetic_order": "none"}, "notes_on_the_results": {"notes": ["The free electrons' plasma energy is 4.79 eV (4.9 across c and 4.7 along c). The mean ε₁ first rises through zero at 1.54 eV, but with an ε₂ of 8.8 that is too damped to count as a plasmon. The lowest zero that is sharp, or has little loss, is the plasmon at 21.93 eV.", "Up to 8 eV, the mean ε₂ of the transitions between bands has local peaks of 59 at 0.5 eV and 17 at 4.8 eV. It is already over 1 at 0.3 eV, the lowest energy that is looked at, so no onset is given. A clear window, in which it stays under 1 just above the plasmon, is looked for only where the plasmon lies under 5 eV.", "Between 0.5 and 5 eV, a small sphere of it in water absorbs with its most prominent peak at 1.51 eV, where its cross-section for each volume is 16 μm² per μm³ and ε is −1.5 + 8.4i for the polarisation that absorbs most. By 5 eV that cross-section has risen further, to 38. The sphere's plasmon needs ε₁ near −3.5 and a small ε₂.", "From 6.25 eV to 6.59 eV, ε₁ is negative for one polarisation and positive for another, and that is the widest of several such stretches. But to count as hyperbolic it has to be larger in size than ε₂ in both, and no such range is 0.05 eV wide. Within that stretch it comes nearest at 6.36 eV, where ε is 0.65 + 8.4i across c and −0.40 + 8.5i along c."]}, "run_times": {"this_property": ["r²SCAN single point with independent-particle optics (6 atoms, 882 k-points, 39 empty bands): 2.8 min on 4 vCPUs (AMD EPYC)."]}}